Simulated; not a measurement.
{"formula": "Rb3NaZn2F9", "space_group": "P-3m1", "property": "orbital make-up of the electronic states", "method": {"name": "r²SCAN, with Löwdin's projections of the states", "program": "our DFT code", "known_error": "In our tests on 61 crystals, our DFT code and VASP agreed within 0.05 eV on a centre and 1 point on a share nine times in ten, but another choice of orbitals often changes a share by 10 to 60% of itself, and typically moves a centre by 0.1 eV, or by 0.3 for an early metal's d and 0.7 for a metal's p."}, "notes": ["Our DFT code projects the states on free atoms' orbitals, made orthogonal by Löwdin's method, and our own script averages over energy, so counts and shares are approximate.", "A shell's centre is the mean energy of the middle 80% of its filled states, over all its element's atoms, and its marks are the means around their 10% and 90% points. Its count includes its share of the bonds, so a formally empty shell has one too.", "What a shell has below the lowest energy that is counted, as in the 2s bands of N, O and F, is left out, so its count can be short.", "In our tests against measurement (in arXiv:1505.05245 and arXiv:2007.11150), r²SCAN put the d states of Zn and Cd 1.6 to 3.2 eV too high.", "Energies are from the Fermi level, and states are counted down to −12 eV, or −17 for Rb 4p and Zn 3d. A shell may have gaps between its marks, so its centre is a mean and needn't be a level. Weight in a distant band can pull a mark far out, and the centre too.", "Densities of states are of both spins, and are converged to about 5%, except beside narrow peaks and in dips. Those at the Fermi level are averaged over about 0.1 eV, so beside a steep edge they take in its tail.", "The empty d shell of Rb isn't projected on, though those of Ca, Sr and Ba are. So the other atoms' figures take in part of that weight, and can read up to about a fifth higher than they would beside one of those three.", "The rest of the states lies in shells that aren't named, such as most elements' outer s, or in no orbital, as between the atoms. Most metals' empty p shells aren't projected on, so their neighbours' counts and shares take in part of that weight.", "These states are calculated without spin–orbit coupling, which would split Rb 4p.", "The remaining notes are on the crystal's structure and ground state.", "Without a U, r²SCAN can turn an insulating oxide or halide with moments into a metal.", "r²SCAN can give a metal moments that are too large, or that the real one lacks, and can choose the wrong order."], "caution": "The crystal's structure or ground state is in some doubt; see the notes after the results.", "structure": {"cell": {"a": 5.867, "c": 7.252}, "sites": [["Rb", "1a", 0, 0, 0], ["Rb", "2d", "1/3", "2/3", 0.3443], ["Na", "1b", 0, 0, 0.5], ["Zn", "2d", "1/3", "2/3", 0.8402], ["F", "3e", 0.5, 0, 0], ["F", "6i", 0.1761, 0.8239, 0.6884]], "relaxed_in": "r²SCAN", "starting_structure": "a calculated one from the Alexandria database"}, "values": {"filled_shells": {"Rb 4p": {"electrons_per_atom": 6.0, "centre_eV": -7.16, "lower_mark_eV": -7.4, "upper_mark_eV": -6.6}, "Zn 3d": {"electrons_per_atom": 9.8, "centre_eV": -4.04, "lower_mark_eV": -5.1, "upper_mark_eV": -1.3}, "F 2p": {"electrons_per_atom": 5.8, "centre_eV": -1.81, "lower_mark_eV": -4.2, "upper_mark_eV": -0.8}}, "states_at_the_fermi_level_per_eV_per_atom": 0.22, "mean_states_per_eV_per_atom_in_ranges_from_the_fermi_level": {"−1.5 to 0 eV": 1.25, "−0.3 to 0 eV": 0.15, "0 to 0.3 eV": 0.22, "0 to 1.5 eV": 0.044}, "shares_at_the_fermi_level_percent": {"F 2p": 70, "Zn 3d": 29, "the rest": 1}, "states_at_the_fermi_level_per_eV_per_atom_of_its_element": {"Zn 3d": 0.48, "F 2p": 0.26}}, "ground_state": {"method": "r²SCAN", "program": "our DFT code", "energy_above_hull_meV_per_atom": 5, "magnetic_order": "ferromagnetic", "kind_of_order_is_decided_in_this_method": false}, "notes_on_the_results": {"notes": ["Within 1.5 eV of the Fermi level the density of states, per eV and atom and averaged over about 0.1 eV, is highest (2.54) at −1.30 eV. It stays above half of that from −1.63 to −0.83 eV, which reaches beyond those 1.5 eV. Within 1.5 eV of the Fermi level it is lowest (0.000) at the upper end of that range.", "The remaining notes are on the crystal's structure and ground state.", "The magnetic order is undecided, since the lowest states are too close to rank with confidence.", "The Zn ions lie on a symmetry axis and, by a rough count from the net moment, may have their d level partly filled, and no run started from a Jahn–Teller distortion that alternates from ion to ion. So r²SCAN could have missed a gap that needs such a distortion, or an order of the orbitals or charges.", "The ground state's Fermi level lies about 0.2 eV below a gap of about 6.0 eV, with 1 hole between them for every 15 atoms."]}, "run_times": {"this_property": ["Our DFT code, r²SCAN single point with density of states (15 atoms, 245 k-points, 1,521-point k-mesh for the density of states, spin-polarised): 44 s on 16 vCPUs (Intel Xeon)."]}}